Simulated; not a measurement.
{"formula": "CsBr2F11", "space_group": "I4/mcm", "property": "Bader charges", "method": {"name": "r²SCAN, with Bader's analysis of the density", "program": "our DFT code", "known_error": "In our tests on over 100 crystals, our DFT code's and VASP's mean charges of an element differed by 0.01 e in the median, and by about 0.3 e at most, in perchlorates, where our DFT code's match a calculation with all the electrons."}, "notes": ["Sites are numbered by element in the order of the structure's list, and are given only where an element's atoms differ by 0.05 e or more.", "A Bader charge is not an oxidation state: in a salt it's usually smaller, and in an alloy it also counts how the atoms share the space.", "Our own script averages the atoms' charges, and gives any maximum of the density on a bond between two like atoms of a non-metal or metalloid to those atoms.", "The remaining notes are on the crystal's structure and ground state.", "The gap of a halide in r²SCAN is typically 25 to 35% too narrow, by our tests."], "values": {"mean_charges_e": {"Cs": 0.98, "Br": 2.5, "F": -0.54}, "charges_of_unlike_sites_e": {"F1": -0.62, "F2": -0.47, "F3": -0.55}, "mean_basin_volumes_Å3": {"Cs": 36.6, "Br": 9.4, "F": 16.3}}, "structure": {"cell": {"a": 9.772, "c": 12.604}, "sites": [["Cs", "4a", 0, 0, 0.25], ["Br", "8h", 0.1581, 0.6581, 0], ["F", "4d", 0, 0.5, 0], ["F", "8h", 0.2845, 0.7845, 0], ["F", "32m", 0.0728, 0.2392, 0.3968]], "relaxed_in": "r²SCAN", "starting_structure": "a calculated one from the Alexandria database"}, "ground_state": {"method": "r²SCAN", "program": "our DFT code", "energy_above_hull_meV_per_atom": 15, "magnetic_order": "none"}, "notes_on_the_results": {"notes": ["The basins leave out 22% of the cell, where the density is under 0.001 electrons per bohr³.", "The remaining notes are on the crystal's structure and ground state.", "The crystal's relaxation began in space group Ibam with 28 atoms in the primitive cell, and ended within 0.03 Å of the higher symmetry of space group I4/mcm."]}, "run_times": {"this_property": ["Our DFT code, r²SCAN single point with Bader charges (28 atoms, 72 k-points): 7 s on 16 vCPUs (AMD EPYC)."]}}